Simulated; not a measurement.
{"material": "amorphous Ta₅₁Ti₄₉ oxide", "family": "amorphous high-κ oxides", "design": {"base": "Ta", "second": "Ti", "second_percent": 49, "third": null, "third_percent": 0, "fourth": null, "fourth_percent": 0, "nitrogen": 0}, "nominal_atomic_percent": {"O": 69.28, "Ta": 15.67, "Ti": 15.05}, "method": "The learned potential PET-MAD-S 1.6 cooled 6 melts of about 102 atoms (starting temperature 3700 to 4200 K) at 81 to 93 K/ps, with its pressure corrected to DFT's, to 45% of their starting temperature, and then to 300 K in a few ps. r²SCAN+rVV10 then relaxed each glass's atoms and volume at 0 K. Springs kept the hot anions from pairing. So fast a quench leaves more disorder than a real glass has, and the composition may really crystallise or unmix. VASP then calculated the cells in r²SCAN+rVV10 at one k-point, without spin. A cell counts as relaxed if no force is over 0.15 eV/Å. A learned potential proposes how the ions follow a strain or a field, and directions in which it slides are pinned. That can leave one cell's modulus a fifth too high. The moduli are Voigt's averages, an upper bound. Neighbours are counted within 1.32 times the cation's usual distance to its three nearest anions, and their means are over the cations. The mean bond length averages each kind of bond's median. The formation energy is from the elements' crystals and molecules, whose runs had their own cutoff and k-meshes, with no correction. The electrons' responses are plain r²SCAN's. The spectrum is of independent electrons on a finer mesh, with the empty bands raised by HSE06's shift. Tauc's line is fitted where α is 30,000 to 200,000 per cm, and no gap is given where it ends well below the cells' lowest transitions. The index is at 633 nm, from ε∞ in a finite field, with that spectrum's dispersion.", "check_against_measurements": {"summary": "Against measurements on dense films and bulk glasses of oxides and oxynitrides, this method's mean error, and its root-mean-square error in a change, were: density 1% low and 5% (45 cases); Young's modulus 18% low and 21% (29 cases); index 1% high and 3% (34 cases); dielectric constant κ 3% low and 37% (76 cases); Tauc gap 13% low and 23% (31 cases, and 1 with no value). Over amorphous materials of all sorts, they were 1% high and 2% for 50 bond lengths, and 1% high and 13% for 53 coordination numbers. No formation energy or thermal conductivity was compared.", "properties": {"density": {"bar": "met", "least_change_taken_as_resolved": "12%"}, "Young's modulus": {"bar": "missed, with an error in a change of 21% (23% among films), against a bar of 11% and 64% for predicting no change", "least_change_taken_as_resolved": "26%"}, "refractive index": {"bar": "missed, with an error in a change of 4.1% among films, against a bar of 3.5% and 19% for predicting no change", "least_change_taken_as_resolved": "7%"}, "dielectric constant κ": {"bar": "missed, with an error in a change of 37% (45% among films), against a bar of 15% and 90% for predicting no change", "least_change_taken_as_resolved": "57%"}, "Tauc gap": {"bar": "missed, with an error in a change of 23%, against a bar of 9% and 39% for predicting no change", "least_change_taken_as_resolved": "26%"}, "mean bond length": {"bar": "missed, with an error in a change of 2.7% among films, against a bar of 2% and 22% for predicting no change", "least_change_taken_as_resolved": "4%"}, "mean coordination number": {"bar": "missed, with an error in a change of 13% (15% among films), against a bar of 10% and 69% for predicting no change", "least_change_taken_as_resolved": "17%"}}}, "density_g_per_cm3": {"mean": 6.118, "standard_error": 0.062, "cells": 6}, "youngs_modulus_gpa": {"mean": 103.71, "standard_error": 4.665, "cells": 6}, "refractive_index": {"mean": 2.244, "standard_error": 0.025, "cells": 4}, "static_dielectric_constant": {"mean": 23.119, "standard_error": 0.899, "cells": 4}, "tauc_gap_ev": {"mean": 4.187, "standard_error": 0.068, "cells": 4}, "mean_coordination": {"mean": 5.66, "standard_error": 0.056, "cells": 6}, "mean_bond_length_angstrom": {"mean": 1.944, "standard_error": 0.006, "cells": 6}, "formation_energy_ev_per_atom": {"mean": -3.137, "standard_error": 0.005, "cells": 6}, "reuss_lower_bound_on_youngs_modulus_gpa": 91.886, "neighbours": {"O": {"Ta": {"number": 1.325, "median_distance_angstrom": 1.967}, "Ti": {"number": 1.184, "median_distance_angstrom": 1.918}}, "Ta": {"O": {"number": 5.854, "median_distance_angstrom": 1.967}}, "Ti": {"O": {"number": 5.457, "median_distance_angstrom": 1.918}}}, "spectrum": {"note": "Near and below the gap it includes the defect states that so fast a quench leaves.", "photon_energy_ev": [3.2, 3.7, 4.2, 4.7, 5.2, 5.7, 6.2, 6.7, 7.2], "epsilon_2": [0.0, 0.0, 0.035, 0.898, 3.145, 5.2, 5.976, 6.053, 5.651]}, "notes_on_the_results": {"remarks": ["HSE06's highest filled and lowest empty levels at Γ, which may be a defect's, lie 4.24, 4.46, 4.10, 4.17 eV apart in the cells. It puts the six levels on each side of the gap 1.18 eV further apart, on average, than r²SCAN does.", "Tauc's line is fitted to the cells' mean r²SCAN spectrum of independent electrons, raised by that much, where α is 30,000 to 200,000 cm⁻¹. α first reaches 10,000 cm⁻¹ at 4.40 eV and 100,000 cm⁻¹ at 4.80 eV.", "The cells' own indices are 2.215, 2.218, 2.223, 2.319, and those cells' mean density is 6.099 g/cm³."]}, "run_times": ["melt and quench on the learned potential PET-MAD-S 1.6 (with VASP's single points, to correct its pressure), 6 runs (101 to 104 atoms): 4,093 to 9,217 s each on 4 vCPUs (AMD EPYC, Intel Xeon).", "r²SCAN+rVV10 relaxation in VASP, 6 runs (101 to 104 atoms): 689 to 3,363 s each on 16 vCPUs (AMD EPYC, Intel Xeon).", "r²SCAN response to a field in VASP, 4 runs (101 to 104 atoms): 1,064 to 3,277 s each on 16 vCPUs (AMD EPYC).", "r²SCAN+rVV10 force constants in VASP, 4 runs (101 to 104 atoms): 626 to 961 s each on 16 vCPUs (AMD EPYC, Intel Xeon).", "r²SCAN+rVV10 elastic constants in VASP, 6 runs (101 to 104 atoms): 950 to 1,346 s each on 16 vCPUs (AMD EPYC, Intel Xeon).", "HSE06 levels in VASP, 4 runs (101 to 104 atoms): 189 to 251 s each on 16 vCPUs (AMD EPYC, Intel Xeon).", "r²SCAN optical spectrum in VASP, 4 runs (101 to 104 atoms): 544 to 967 s each on 16 vCPUs (AMD EPYC, Intel Xeon)."]}